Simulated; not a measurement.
{"formula": "Mg5Ag6Au", "space_group": "Immm", "property": "relaxed structure and formation energy", "method": {"name": "r²SCAN", "program": "dft", "known_error": "On alloys and other crystals with few anions or none in our tests, it missed measured formation enthalpies by 0.05 eV per atom and volumes by 1.5% on average. Its competing phases and elements may have used any of our builds. Put on one zero, their energies agreed within 0.13 meV per atom in nine of ten, but about one magnetic run in fifty ended in another state."}, "notes": ["A learned potential took the relaxation's first steps, and DFT finished it. No distortion of lower symmetry was looked for, except any that an order of spins or orbitals brings, so the crystal may be unstable against one.", "The values with spin–orbit coupling rest on a further run, with no atom moved. All the others leave it out.", "The hull is built from a list of measured and predicted phases of these elements, in the same method. Most of those were relaxed by a learned potential and then loosely by DFT, which in a few left the potential's cell as it was.", "In our tests the cohesive energies of 22 transition metals missed by 0.4 eV per atom on average, and a compound carries its elements' errors in proportion.", "The states at the Fermi level are averaged over about 0.1 eV.", "A label such as Mg1 counts that element's sites, in the structure's order.", "The formation energy is relative to hcp Mg, fcc Ag and fcc Au.", "Our list of phases has no other structure of this formula, so none was compared."], "structure": {"cell": {"a": 4.517, "b": 6.96, "c": 13.526}, "sites": [["Mg", "2a", 0, 0, 0], ["Mg", "4i", 0, 0, 0.3425], ["Mg", "4j", 0.5, 0, 0.1709], ["Ag", "4h", 0, 0.2642, 0.5], ["Ag", "8l", 0, 0.2434, 0.168], ["Au", "2d", 0.5, 0, 0.5]], "relaxed_in": "r²SCAN", "before_relaxation": {"source": "a calculated one from the Alexandria database", "space_group": "Immm", "cell": {"a": 4.43, "b": 7.4, "c": 13.366}, "sites": [["Mg", "2a", 0, 0, 0], ["Mg", "4i", 0, 0, 0.3478], ["Mg", "4j", 0.5, 0, 0.1729], ["Ag", "4h", 0, 0.2686, 0.5], ["Ag", "8l", 0, 0.2399, 0.1692], ["Au", "2d", 0.5, 0, 0.5]]}}, "values": {"formation_energy_eV_per_atom": -0.203, "energy_above_hull_meV_per_atom": 56, "cohesive_energy_eV_per_atom": 2.64, "band_gap_eV": 0.0, "states_at_fermi_level_per_eV_per_atom": 0.28, "unenhanced_sommerfeld_coefficient_mJ_per_K2_per_mol_of_atoms": 0.66, "density_g_per_cm3": 7.54, "volume_Å3_per_atom": 17.72, "magnetic_order": "none", "formation_energy_with_spin_orbit_eV_per_atom": -0.205, "band_gap_with_spin_orbit_eV": 0.0, "states_at_fermi_level_with_spin_orbit_per_eV_per_atom": 0.28, "dimensions_of_bonding": 3, "is_polar": false, "nearest_neighbours_Å": {"Mg–Ag": 2.79, "Ag–Au": 2.89}, "neighbours": {"Mg1": "8 Ag (4 at 2.79 and 4 at 2.83 Å) and 4 Mg at 3.23 Å", "Mg2": "8 Ag (2 at 2.81, 4 at 2.88 and 2 at 2.90 Å), 2 Au at 3.11 Å and 2 Mg at 3.24 Å", "Mg3": "8 Ag (6 at 2.82 and 2 at 2.83 Å) and 4 Mg (2 at 3.23 and 2 at 3.24 Å)", "Ag1": "6 Mg (2 at 2.79, 2 at 2.81 and 2 at 2.83 Å), 2 Au at 2.91 Å and 5 Ag (4 at 3.20 and 1 at 3.28 Å)", "Ag2": "7 Mg at 2.82 to 2.90 Å, 1 Au at 2.89 Å and 4 Ag (2 at 3.17 and 2 at 3.20 Å)", "Au": "8 Ag (4 at 2.89 and 4 at 2.91 Å) and 4 Mg at 3.11 Å"}, "lowest_mixture_of_other_formulas": [{"formula": "Mg3Ag2Au", "space_group": "P-3m1", "share_of_atoms": 0.5, "formation_energy_eV_per_atom": -0.359, "structure_is_from": "Alexandria"}, {"formula": "MgAg3", "space_group": "Cmcm", "share_of_atoms": 0.333, "formation_energy_eV_per_atom": -0.13, "structure_is_by_analogy": true}, {"formula": "MgAg", "space_group": "Pm-3m", "share_of_atoms": 0.167, "formation_energy_eV_per_atom": -0.211, "structure_is_from": "the Materials Project"}], "energy_above_that_mixture_meV_per_atom": 56}, "notes_on_the_results": {"notes": ["No lower state came from starting with parallel spins."]}, "run_times": {"relaxation_and_ground_state": ["The learned potential PET-MAD, first guess at the structure, which DFT may not use (12 atoms): 18 s on 4 vCPUs (AMD EPYC).", "r²SCAN single point, 4 runs (12 atoms): from 17 s (144 k-points, light settings) to 37 s (144 k-points, spin-polarised, light settings) on 4 vCPUs (Intel Xeon), summing to 1.8 min.", "r²SCAN single point (12 atoms, 432 k-points): 6 s on 16 vCPUs (AMD EPYC).", "r²SCAN relaxation (12 atoms, 192 k-points, 9 steps): 22 s on 16 vCPUs (Intel Xeon).", "r²SCAN single point with band energies (12 atoms, 192 k-points, bands at 175 k-points): 18 s on 16 vCPUs (Intel Xeon).", "r²SCAN single point with density of states (12 atoms, 135 k-points, 1,080-point k-mesh for the density of states): 16 s on 16 vCPUs (Intel Xeon).", "r²SCAN+SOC single point with density of states (12 atoms, 135 k-points, 1,080-point k-mesh for the density of states): 59 s on 16 vCPUs (Intel Xeon).", "Together these used 41 vCPU-minutes."]}}